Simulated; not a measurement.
{"formula": "MgAl2S4", "space_group": "R-3m", "property": "point defect", "of": {"defect": "N on S's site", "site": ["S", "6c", 0, 0, 0.1224]}, "method": {"name": "r²SCAN+rVV10 supercell at one k-point, searched from several starting structures in PBEsol, corrected for its size, and set against HSE06's band edges", "program": "VASP 6.6.1, with our DFT code for the band edges and the permittivity, and pydefect 0.10.1 for the correction", "known_error": "Twenty-four acceptors' levels were 0.26 eV from measured ones on average, and mostly too deep, and localised holes were up to 0.8 eV too deep; formation energies were 0.5 eV off for Schottky and Frenkel pairs, nearly all in halides, and a like calculation of neutral oxygen vacancies was 0.8 eV off."}, "notes": ["The remaining notes are on the crystal's structure and ground state.", "The gap in r²SCAN+rVV10 is typically 20 to 30% too narrow, by our tests."], "caution": "Some of these results are doubtful; see the notes after them.", "values": {"host_band_gap_eV": 2.98, "stable_charges": [0, -1], "further_charges_may_be_stable": true, "transition_levels": [{"charges": "0/-1", "above_valence_band_eV": 0.61, "below_conduction_band_eV": 2.37}], "formation_energy_with_fermi_level_at_valence_band_top_eV": {"0": 2.11, "-1": 2.71}, "formation_energy_with_fermi_level_in_mid_gap_eV": 1.22, "growth_for_these_energies": {"favours_the_defect": "most", "chemical_potentials_from_elements_at_0_K_eV": {"N": -1.03, "S": -0.55}, "in_equilibrium_with": ["the phases into which the crystal would decompose, in its place", "N₂ gas at 1000 K and 1 bar", "solid Al₂S₃ from the Materials Project", "solid AlN from the Materials Project"]}, "unpaired_electrons": {"0": 1, "-1": 0}}, "structure": {"cell": {"a": 3.685, "c": 36.643}, "sites": [["Mg", "3a", 0, 0, 0], ["Al", "6c", 0, 0, 0.2369], ["S", "6c", 0, 0, 0.1224], ["S", "6c", 0, 0, 0.2957]], "relaxed_in": "r²SCAN+rVV10", "starting_structure": "a calculated one from the Materials Project"}, "ground_state": {"method": "r²SCAN+rVV10", "program": "our DFT code", "energy_above_hull_meV_per_atom": 38, "magnetic_order": "none"}, "notes_on_the_results": {"notes": ["Charges from +1 to −1 were calculated, in a supercell of 49 atoms whose images lie 9.8 Å apart. There, at one mean-value k-point, away from Γ, VASP relaxed ten defect structures with PBEsol, and then, with r²SCAN+rVV10, the best at each charge that the defect held. A relaxation stops, often at its first step in the second functional, once it is predicted to gain under 4 meV more in the first or 8 meV in the second, and that gain is counted. One that runs out of steps may have up to 50 meV left. The size correction (after Kumagai and Oba) uses a static permittivity of 5.8 to 8.6 by axis. Of two sites it is on the one that is lowest at a charge of −1, by 0.83 eV in PBEsol. Its other charges were started only there, and on another site its levels may differ.", "Aligned by the mean electrostatic potential, HSE06's valence-band top lies 0.43 eV below r²SCAN+rVV10's, and its conduction-band bottom 0.10 eV above r²SCAN+rVV10's, whose gap is 2.45 eV with the supercell's settings. Unless it is said below, a deep level stays put while those edges move, so its depth changes by that edge's shift.", "At the level (0/−1) the hole is localised on and around one S (one with 1 Al and 3 Mg neighbours), though it is at the point of spreading. Its energy is taken from the orbital that it empties, in the distorted cell with that orbital filled, since r²SCAN would spread it out, and moves with the valence-band top from r²SCAN to HSE06. In our tests holes that spread this far over their neighbours came out 0.2 to 0.3 eV too deep in a cell of the usual size. It isn't known whether the defect can turn positive, since no starting structure put a second hole into the first one's distortion.", "At a charge of −1, it has 3 Al at 1.85 Å, where S had 3 Al at 2.33 Å, and lies 0.5 Å off the site. At a charge of 0 the defect has the localised hole. 25% of its orbital is on one S, with 55% in all on five more S nearby. The first S's bond to Al, of 2.20 Å, lengthens by 0.03 Å, and its 3 bonds to Mg, of 2.51 Å, lengthen by between 0.03 and 0.11 Å.", "These energies put the crystal 10 meV per atom above its competing phases of other formulas, which is within the functional's error, so it is taken as level with them, which narrows the chemical potentials' range or fixes them.", "The following capture's numbers are only for information, and aren't settled, since the carrier is loosely trapped, and in GaN such a one's emission came out 0.8 eV too low. At a charge of 0 the defect can capture an electron from the conduction-band bottom, which frees 2.37 eV. The atoms then move, by 1.5 amu^½ Å in mass-weighted distance, and give 0.44 eV to phonons, so the emission peaks at 1.94 eV. Of that relaxation, 0.20 eV is the correction for the cell's size, mostly for the ions' polarisation beyond it. The motion and its forces are only those within the cell. By the forces that set off that motion, the phonons' mean energy is 45 meV, and so the Huang–Rhys factor is 9.8. That makes the band 0.33 eV wide at half its height in the cold, and 0.39 eV at 300 K. The two states' parabolas cross 2.1 eV up, which is the classical barrier to capture without light. Any error in HSE06's gap passes into these energies.", "With the Fermi level at the valence-band top, the formation energy is 3.67 eV at a charge of +1. By these runs that charge is never stable, and in a larger cell the defect may not keep it.", "N₂ is taken as no richer than at 1000 K and 1 bar, and all else is at 0 K. With the Fermi level less than 0.27 eV below the conduction-band bottom its energy is below zero, so it would form until it had pushed the Fermi level back.", "Only the nearest neighbours are listed, so longer bonds may be left out. HSE06 often makes so wide a gap too narrow, by a few tenths of an eV or, in the widest, by over 2 eV, so levels may lie further from one edge or both than is given, and one just inside the true gap may be missed. The edges' error also passes into the formation energies of charged states, and of those with a shallow or localised carrier.", "The remaining notes are on the crystal's structure and ground state.", "The crystal lies 38 meV per atom above another structure of this formula, a measured one (COD 1536643) in space group Pnma."]}, "run_times": {"this_property": ["Our DFT code, r²SCAN single point, 2 runs (7 atoms): 4 s (100 k-points) and 5 s (256 k-points) on 4 vCPUs (AMD EPYC).", "Our DFT code, r²SCAN single point with band energies, 2 runs (7 atoms, 100 k-points): 4 s (bands at 19 k-points) and 5 s (bands at 59 k-points) on 4 vCPUs (AMD EPYC).", "Our DFT code, HSE06 single point with band energies (7 atoms, 100 k-points, bands at 2 k-points): 28 s on 16 vCPUs (AMD EPYC).", "Our DFT code, r²SCAN single point with band energies (7 atoms, 128 k-points, bands at 4 k-points): 8 s on 4 vCPUs (AMD EPYC).", "Our DFT code, r²SCAN DFPT Γ-point phonons, permittivity and Born charges with their ground state (7 atoms, 121 k-points, further k-points of its own for the field's response): 15 s on 16 vCPUs (AMD EPYC).", "pydefect, finite-size charge corrections, 16 runs: 2 to 3 s each on 4 vCPUs (AMD EPYC), summing to 39 s.", "Its runs, timed or not, include those on the perfect crystal, and any on an element, but not those behind its hull of competing phases."]}}